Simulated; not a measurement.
{"formula": "La2PtCuSn4", "space_group": "Amm2", "property": "surface energy and work function", "of": {"face": "(1 1 3)", "terminations": ["half a plane of Cu, with Pt at 1.26 Å beneath it as cut", "half a plane of Cu, with Sn at 0.44 Å beneath it as cut"]}, "method": {"name": "r²SCAN on a slab", "program": "dft", "known_error": "In our r²SCAN tests, work functions were 0.2 eV too low on average and up to 0.7 (37 faces of 16 crystals), and five elements' mean surface energies within 21% of measurement; compounds' are untested."}, "notes": ["The surface stress is rough: in our test on one face of a metal, it went from 0.8 to 1.9 N/m with the mesh and the thickness.", "The cut leaves half of one plane on each side, and a face that ends in a whole plane can have very different values.", "The slab's two sides differ, so its energy and stress are their means, and any pair of numbers is in the order of the terminations.", "The slab is bare and stoichiometric. A learned potential (PET-OMat) chose its cut and starting positions, from which r²SCAN relaxed it, with its middle held. A reconstruction may have been missed, and no other thickness was tried.", "The values leave out spin–orbit coupling."], "structure": {"cell": {"a": 4.63, "b": 4.544, "c": 18.945}, "sites": [["La", "2a", 0, 0, 0], ["La", "2b", 0.5, 0, 0.2159], ["Pt", "2a", 0, 0, 0.7898], ["Cu", "2b", 0.5, 0, 0.435], ["Sn", "2a", 0, 0, 0.3638], ["Sn", "2a", 0, 0, 0.6525], ["Sn", "2b", 0.5, 0, 0.5676], ["Sn", "2b", 0.5, 0, 0.8621]], "relaxed_in": "r²SCAN", "starting_structure": "a calculated one from the Open Quantum Materials Database", "slab": {"atoms": 64, "thickness_A": 11.5, "surface_cell": {"a": 10.79, "b": 12.97, "gamma": 80.9}}}, "values": {"mean_surface_energy_J_per_m2": 0.81, "work_function_eV": [3.83, 3.79], "mean_tensile_surface_stress_averaged_over_directions_N_per_m": 0.9, "outer_atoms_move_out_from_slab_middle_A": [{"Cu": -0.4}, {"Cu": -0.57}]}, "ground_state": {"method": "r²SCAN", "program": "dft", "energy_above_hull_meV_per_atom": 9, "magnetic_order": "none"}, "notes_on_the_results": {"notes": ["The cut breaks 14.5 La–Sn (3.44 to 3.67 Å), 4.3 La–Cu (3.47 Å), 4.3 Sn–Sn (2.82 to 3.24 Å), 3.6 Cu–Sn (2.51 to 2.68 Å), 2.9 La–Pt (3.53 Å) and 2.9 Pt–Sn (2.67 to 2.69 Å) bonds per nm², for the two new faces together.", "Another cut of this face gives 0.74 J/m², as the mean of its two sides."]}, "run_times": {"this_property": ["The learned potential PET-OMat, first guess at the structure, which DFT may not use (8 atoms): 13 s on 4 vCPUs (AMD EPYC).", "The learned potential PET-OMat, screening and relaxations of candidate slabs, 3 runs (at most 112 atoms): from 39 s (1 face) to 4.9 min (14 faces) on 16 vCPUs (AMD EPYC), summing to 6.3 min.", "r²SCAN relaxation in a fixed cell, 5 runs (cell with vacuum): from 23 s (16 atoms, 64 k-points, 5 steps) to 4.0 min (64 atoms, 12 k-points, 6 steps) on 16 vCPUs, summing to 9.1 min.", "r²SCAN single point, 10 runs: from 23 s (16 atoms, 144 k-points, cell with vacuum) to 4.0 min (64 atoms, 30 k-points, cell with vacuum) on 16 vCPUs, summing to 17 min.", "Together these used 8.6 vCPU-hours.", "These runs were for 5 cuts of its faces together."]}}